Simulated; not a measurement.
{"formula": "AlN", "space_group": "P6_3mc", "property": "a dopant's or impurity's charge states, levels and formation energy", "of": {"defect": "Ta on Al's site"}, "series": ["Guests on Al's site in AlN (P6_3mc)", "Ta on Al's site in different crystals"], "results": {"r²SCAN": {"method": {"name": "r²SCAN supercell at one k-point, searched from several starting structures in PBEsol, corrected for its size, and set against HSE06's band edges, with the energies of the states that are stable or nearly so from a larger supercell of 156 atoms", "program": "VASP 6.6.1 for the supercells and the alignment of the band edges, and our DFT code for the host's permittivities, gap in HSE06 and competing phases, with our own scripts for the search, the relaxations and the size correction", "known_error": "As it's run here, against 33 measured levels of 4d and 5d metals on a site (21 in Si or Ge), this method was 0.18 eV off on average, or 14% of the gap (35% at worst), and mostly too high, where guessing mid-gap is 26% off. Any that it didn't find in the gap (5) count as at its edge. That passed our mark. The tests of the method as it's run here weren't blind: the calculation, and our rules for which values count, were refined after results on those cases had been seen, though nothing was fitted to them. Formation energies were checked only for 8 interstitial 3d metals in Si, and were 0.43 eV (16%) from measured ones on average, and mostly too low.", "formation_energies": "They are VASP's, all lowered by 0.13 eV, which is our DFT code's difference from it on single points at a charge of +2, each with its own elements. That is because VASP's PAW files here are lighter."}, "values": {"host_band_gap_in_HSE06_eV": 5.6, "stable_charges": [2, 1, 0, -1], "transition_levels": [{"charges": "+2/+1", "above_valence_band_eV": 3.44, "below_conduction_band_eV": 2.16}, {"charges": "+1/0", "above_valence_band_eV": 4.12, "below_conduction_band_eV": 1.48}, {"charges": "0/-1", "above_valence_band_eV": 5.27, "below_conduction_band_eV": 0.33}], "formation_energy_with_fermi_level_at_valence_band_top_eV": {"+2": -3.52, "+1": -0.08, "0": 4.04, "-1": 9.31, "-2": 15.1, "-3": 21.36}, "formation_energy_with_fermi_level_in_mid_gap_eV": 2.08, "growth_for_these_energies": {"favours_the_defect": "most", "chemical_potentials_from_elements_at_0_K_eV": {"Ta": -0.38, "Al": -0.94}, "in_equilibrium_with": ["solid TaN from the Materials Project"]}, "unpaired_electrons": {"+2": 0, "+1": 1, "0": 2, "-1": 3}, "capture_of_a_carrier": {"charge_before": 1, "captures": "hole", "zero_phonon_line_eV": 3.44, "relaxation_energy_eV": 0.83, "mean_phonon_energy_meV": 86, "huang_rhys_factor": 9.6, "classical_barrier_to_nonradiative_capture_eV": 2.07, "emission_peak_if_radiative_eV": 2.62, "emission_width_at_300_K_eV": 0.65}}, "bader_charges": {"method": "Bader's partition of r²SCAN's density in our DFT code, on VASP's structures and spins, in units of e. They are usually much smaller than formal charges.", "by_the_cell's_charge": {"+2": {"guest": 2.56, "atom_that_it_replaces": 2.5, "nearest_neighbours": [{"element": "N", "count": 4, "mean_charge": -2.14, "in_the_perfect_crystal": -2.5}]}, "+1": {"guest": 2.2, "atom_that_it_replaces": 2.5, "nearest_neighbours": [{"element": "N", "count": 4, "mean_charge": -2.24, "in_the_perfect_crystal": -2.5}]}, "0": {"guest": 1.8, "atom_that_it_replaces": 2.5, "nearest_neighbours": [{"element": "N", "count": 4, "mean_charge": -2.32, "in_the_perfect_crystal": -2.5}]}, "−1": {"guest": 1.38, "atom_that_it_replaces": 2.5, "nearest_neighbours": [{"element": "N", "count": 4, "mean_charge": -2.38, "in_the_perfect_crystal": -2.5}]}}}, "second_code": {"method": "Our DFT code repeated the stable states in r²SCAN as single points on VASP's structures and spins, with its own PAW files and its own energies of the elements. It then searched each for a lower electronic state, with the spin free and the atoms held. The structures, the band edges, any change in a larger supercell and any hydrogen-like estimate are taken from the first calculation, so those aren't checked.", "levels_above_valence_band": {"(+2/+1)": {"VASP_eV": 3.44, "dft_eV": 3.48, "difference_as_percent_of_the_gap": 0.7}, "(+1/0)": {"VASP_eV": 4.12, "dft_eV": 4.13, "difference_as_percent_of_the_gap": 0.2}, "(0/−1)": {"VASP_eV": 5.27, "dft_eV": 5.27, "difference_as_percent_of_the_gap": 0.0}}, "formation_energy_from_the_elements_in_mid_gap": {"VASP_eV": 2.76, "dft_eV": 2.63, "difference_as_percent": -4.6}, "search_by_charge": {"+2": "It found no state more than 0.05 eV lower.", "+1": "It found no state more than 0.05 eV lower.", "0": "It found no state more than 0.05 eV lower.", "−1": "It found no state more than 0.05 eV lower."}}, "g0w0": {"method": "Our DFT code ran G₀W₀ from r²SCAN, without spin–orbit coupling, on the host's own cell, with a k-mesh of 5×5×3, and on the defect's closed shells, with the supercell's 64 sites and one k-point. A closed shell's quasiparticle gives the level with the atoms held, and our own code corrects that for the cell's size, taking its charge as a point. VASP's energy of the relaxation that follows is added where an electron leaves, and subtracted where one arrives. A level that takes several electrons at once is the mean of its steps. These levels weren't converged in the cell's size or checked against measurements, and a d or f level can depend strongly on the functional from which G₀W₀ starts.", "host's_gap_eV": 6.4, "levels": {"(+2/+1)": {"r²SCAN's_level_as_percent_of_HSE06's_gap": 61, "G₀W₀'s_level_above_its_valence_band_eV": 3.68, "as_percent_of_its_gap": 57, "steps": [{"from_charge": 2, "to_charge": 1, "G₀W₀'s_level_with_the_atoms_held_eV": 4.41, "r²SCAN's_relaxation_energy_eV": 0.78, "change_in_a_larger_supercell_eV": 0.05}]}}}}, "HSE06": {"method": {"name": "HSE06 supercell at one k-point, with the atoms relaxed from where r²SCAN left them after a search in PBEsol, and corrected for its size, with r²SCAN's changes of energy in a larger supercell of 156 atoms", "program": "Our DFT code, after the semilocal runs in VASP 6.6.1, with our own scripts for the search, the relaxations and the size correction", "known_error": "As it's run here, against 33 measured levels of 4d and 5d metals on a site (21 in Si or Ge), this method was 0.12 eV off on average, or 10% of the gap (32% at worst), and mostly too high, where guessing mid-gap is 26% off. Any that it didn't find in the gap (6) count as at its edge. That passed our mark. The tests of the method as it's run here weren't blind: the calculation, and our rules for which values count, were refined after results on those cases had been seen, though nothing was fitted to them."}, "values": {"host_band_gap_eV": 5.6, "stable_charges": [2, 1, 0, -1], "transition_levels": [{"charges": "+2/+1", "above_valence_band_eV": 3.34, "below_conduction_band_eV": 2.26}, {"charges": "+1/0", "above_valence_band_eV": 4.03, "below_conduction_band_eV": 1.57}, {"charges": "0/-1", "above_valence_band_eV": 5.23, "below_conduction_band_eV": 0.37}], "capture_of_a_carrier": {"charge_before": 1, "captures": "hole", "zero_phonon_line_eV": 3.34, "relaxation_energy_eV": 0.81, "mean_phonon_energy_meV": 86, "huang_rhys_factor": 9.5, "classical_barrier_to_nonradiative_capture_eV": 1.96, "emission_peak_if_radiative_eV": 2.52, "emission_width_at_300_K_eV": 0.64}}}, "DD-RSH-CAM": {"method": {"name": "DD-RSH-CAM supercell at one k-point, with the atoms relaxed from where r²SCAN left them after a search in PBEsol, and corrected for its size, with r²SCAN's changes of energy in a larger supercell of 156 atoms", "program": "Our DFT code, after the semilocal runs in VASP 6.6.1, with our own scripts for the search, the relaxations and the size correction", "known_error": "As it's run here, against 31 measured levels of 4d and 5d metals on a site (21 in Si or Ge), this method was 0.17 eV off on average, or 13% of the gap (32% at worst), and mostly too high, where guessing mid-gap is 25% off. Any that it didn't find in the gap (6) count as at its edge. That passed our mark. It gave no value for 2 more. The tests of the method as it's run here weren't blind: the calculation, and our rules for which values count, were refined after results on those cases had been seen, though nothing was fitted to them."}, "values": {"host_band_gap_eV": 6.4, "stable_charges": [2, 1, 0, -1], "transition_levels": [{"charges": "+2/+1", "above_valence_band_eV": 3.89, "below_conduction_band_eV": 2.51}, {"charges": "+1/0", "above_valence_band_eV": 4.59, "below_conduction_band_eV": 1.8}, {"charges": "0/-1", "above_valence_band_eV": 5.84, "below_conduction_band_eV": 0.55}], "capture_of_a_carrier": {"charge_before": 1, "captures": "hole", "zero_phonon_line_eV": 3.89, "relaxation_energy_eV": 0.86, "mean_phonon_energy_meV": 87, "huang_rhys_factor": 9.8, "classical_barrier_to_nonradiative_capture_eV": 2.68, "emission_peak_if_radiative_eV": 3.03, "emission_width_at_300_K_eV": 0.67}}}}, "agreement": "The functionals r²SCAN, HSE06 and DD-RSH-CAM agree that this defect can turn positive (a donor level) or negative (an acceptor level), and that it is stable at a charge of +2, +1, 0 and −1. A level counts here however deep it is, and needn't dope the crystal. Of the levels that can be compared, (0/−1) differs most: r²SCAN, HSE06 and DD-RSH-CAM put it 94%, 93% and 91% of the way up their gaps, and differ by 3% of the gap. These results aren't independent: the hybrids start from r²SCAN's structures and spins, or from each other's, and try no other charge, and r²SCAN takes HSE06's band edges.", "formation_energy_from_the_elements_in_mid_gap": {"about": "The guest comes from its element at 0 K, and any atom that it replaces returns to its own, so no compound limits their chemical potentials. The Fermi level is in the middle of HSE06's gap, and each method has its own lowest charge there. The elements have r²SCAN's structures and magnetic orders in each method, but for weak moments and moves worth under 0.05 eV, and any change that r²SCAN found in a larger supercell is added in each. Unless it's noted otherwise, the r²SCAN and rev-vdW-DF2 values are VASP's, shifted by our DFT code's difference from it on single points in r²SCAN. The HSE06 value comes from the same code and supercells as its levels, with no dispersion forces. The rev-vdW-DF2 value comes from single points in VASP on r²SCAN's structures and spins, at each charge within 0.5 eV of the lowest in r²SCAN. HSE06's and rev-vdW-DF2's formation energies haven't been checked against measurements. HSE06's value rests on elemental Ta, and a hybrid is poorly suited to a metal with partly filled d bands.", "r²SCAN": {"program": "VASP, shifted towards our DFT code", "charge": 2, "energy_eV": 2.63}, "HSE06": {"program": "our DFT code", "charge": 2, "energy_eV": 2.72, "by_charge_with_fermi_level_at_valence_band_top_eV": {"+2": -2.88, "+1": 0.46, "0": 4.49, "−1": 9.71}}, "rev-vdW-DF2": {"program": "VASP, shifted towards our DFT code", "charge": 2, "energy_eV": 2.87}, "agreement": {"on_the_sign": "they agree", "spread_eV": 0.24, "spread_as_percent_of_the_mean_size": 9}}, "explaining_quantities": {"about": "These are for the first supercell, and the charges that came out stable, except those whose energy is only an estimate. Each functional relaxes from the last one's structure, and stops once it's predicted to gain under 8 meV more (16 in r²SCAN, after its first step), so distances may be a few hundredths of an Å off its own minimum, or still the last one's. One k-point can split bonds that should be equal, by as much as 6% for a soft centre in a narrow gap, and so a splitting of that size doesn't show a real distortion. A guest's move off its site may be false too. Orbitals are Kohn–Sham ones at the supercell's one k-point, which misses the band edges, and count from that functional's own valence-band top with no correction for the cell's charge, so they aren't transition levels. The nearest atoms needn't all be bonded.", "host_band_edges_on_r²SCAN's_structure_with_the_mean_potentials_aligned": {"r²SCAN": {"valence_band_top_eV": 0.0, "conduction_band_bottom_eV": 4.91}, "HSE06": {"valence_band_top_eV": -0.65, "conduction_band_bottom_eV": 4.95}}, "host_static_permittivity_in_r²SCAN_principal_values": [7.8, 7.8, 9.2], "r²SCAN": {"moments_and_shares": "within VASP's atomic spheres", "nearest_atoms_of_the_replaced_atom_Å": {"N": [1.89, 1.89, 1.89, 1.9]}, "by_charge": {"+2": {"no_atom_moved_in_this_functional": true, "nearest_atoms_Å": {"N": [1.94, 1.94, 1.94, 1.95]}, "guest_off_its_site_Å": 0.06, "largest_move_of_a_host_atom_Å": 0.08, "the_cell's_moment_μB": 0, "highest_filled_orbital": {"eV": -0.31, "percent_on_the_guest": 0}, "lowest_empty_orbital": {"eV": 3.69, "percent_on_the_guest": 78}}, "+1": {"nearest_atoms_Å": {"N": [1.97, 2.0, 2.04, 2.09]}, "guest_off_its_site_Å": 0.18, "largest_move_of_a_host_atom_Å": 0.17, "the_cell's_moment_μB": 1, "moment_on_the_guest_μB": 0.64, "highest_filled_orbital": {"eV": 3.16, "percent_on_the_guest": 78}, "lowest_empty_orbital": {"eV": 3.84, "percent_on_the_guest": 79}}, "0": {"nearest_atoms_Å": {"N": [2.06, 2.06, 2.06, 2.22]}, "guest_off_its_site_Å": 0.31, "largest_move_of_a_host_atom_Å": 0.25, "the_cell's_moment_μB": 2, "moment_on_the_guest_μB": 1.19, "highest_filled_orbital": {"eV": 3.37, "percent_on_the_guest": 78}, "lowest_empty_orbital": {"eV": 4.9, "percent_on_the_guest": 65}}, "-1": {"nearest_atoms_Å": {"N": [2.08, 2.1, 2.16, 2.2]}, "guest_off_its_site_Å": 0.27, "largest_move_of_a_host_atom_Å": 0.35, "the_cell's_moment_μB": 3, "moment_on_the_guest_μB": 1.41, "highest_filled_orbital": {"eV": 3.76, "percent_on_the_guest": 76}, "lowest_empty_orbital": {"eV": 4.98, "percent_on_the_guest": 68}}}}, "HSE06": {"moments_and_shares": "Hirshfeld's and Voronoi's, in our DFT code", "nearest_atoms_of_the_replaced_atom_Å": {"N": [1.89, 1.89, 1.89, 1.9]}, "by_charge": {"+2": {"nearest_atoms_Å": {"N": [1.93, 1.93, 1.93, 1.94]}, "guest_off_its_site_Å": 0.05, "largest_move_of_a_host_atom_Å": 0.08, "the_cell's_moment_μB": 0, "highest_filled_orbital": {"eV": -0.33, "percent_on_the_guest": 0}, "lowest_empty_orbital": {"eV": 4.72, "percent_on_the_guest": 50}}, "+1": {"nearest_atoms_Å": {"N": [1.96, 1.97, 2.02, 2.08]}, "guest_off_its_site_Å": 0.18, "largest_move_of_a_host_atom_Å": 0.16, "the_cell's_moment_μB": 1, "moment_on_the_guest_μB": 0.66, "highest_filled_orbital": {"eV": 3.28, "percent_on_the_guest": 55}, "lowest_empty_orbital": {"eV": 4.9, "percent_on_the_guest": 50}}, "0": {"nearest_atoms_Å": {"N": [2.04, 2.04, 2.04, 2.22]}, "guest_off_its_site_Å": 0.3, "largest_move_of_a_host_atom_Å": 0.23, "the_cell's_moment_μB": 2, "moment_on_the_guest_μB": 1.27, "highest_filled_orbital": {"eV": 3.59, "percent_on_the_guest": 55}, "lowest_empty_orbital": {"eV": 5.76, "percent_on_the_guest": 34}}, "-1": {"nearest_atoms_Å": {"N": [2.06, 2.09, 2.14, 2.2]}, "guest_off_its_site_Å": 0.26, "largest_move_of_a_host_atom_Å": 0.33, "the_cell's_moment_μB": 3, "moment_on_the_guest_μB": 1.62, "highest_filled_orbital": {"eV": 4.06, "percent_on_the_guest": 34}, "lowest_empty_orbital": {"eV": 5.85, "percent_on_the_guest": 38}}}}, "DD-RSH-CAM": {"moments_and_shares": "Hirshfeld's and Voronoi's, in our DFT code", "nearest_atoms_of_the_replaced_atom_Å": {"N": [1.89, 1.89, 1.89, 1.9]}, "by_charge": {"+2": {"nearest_atoms_Å": {"N": [1.92, 1.92, 1.93, 1.94]}, "guest_off_its_site_Å": 0.05, "largest_move_of_a_host_atom_Å": 0.08, "the_cell's_moment_μB": 0, "highest_filled_orbital": {"eV": -0.34, "percent_on_the_guest": 0}, "lowest_empty_orbital": {"eV": 5.82, "percent_on_the_guest": 49}}, "+1": {"nearest_atoms_Å": {"N": [1.96, 1.97, 2.03, 2.08]}, "guest_off_its_site_Å": 0.18, "largest_move_of_a_host_atom_Å": 0.16, "the_cell's_moment_μB": 1, "moment_on_the_guest_μB": 0.68, "highest_filled_orbital": {"eV": 3.29, "percent_on_the_guest": 56}, "lowest_empty_orbital": {"eV": 5.96, "percent_on_the_guest": 50}}, "0": {"nearest_atoms_Å": {"N": [2.04, 2.04, 2.05, 2.22]}, "guest_off_its_site_Å": 0.29, "largest_move_of_a_host_atom_Å": 0.23, "the_cell's_moment_μB": 2, "moment_on_the_guest_μB": 1.31, "highest_filled_orbital": {"eV": 3.63, "percent_on_the_guest": 56}, "lowest_empty_orbital": {"eV": 6.8, "percent_on_the_guest": 33}}, "-1": {"nearest_atoms_Å": {"N": [2.07, 2.09, 2.16, 2.2]}, "guest_off_its_site_Å": 0.25, "largest_move_of_a_host_atom_Å": 0.33, "the_cell's_moment_μB": 3, "moment_on_the_guest_μB": 1.68, "highest_filled_orbital": {"eV": 4.24, "percent_on_the_guest": 33}, "lowest_empty_orbital": {"eV": 6.89, "percent_on_the_guest": 37}}}}}, "structure": {"host": {"relaxed_in": "r²SCAN", "relaxed_by": "our DFT code", "cell": {"a": 3.107, "c": 4.979}, "sites": [["Al", "2b", "1/3", "2/3", 0], ["N", "2b", "1/3", "2/3", 0.3816]], "starting_structure": "a measured one from the Crystallography Open Database"}, "defect_in_r²SCAN": {"supercell_vectors_Å": [[7.768, 2.691, -4.979], [-1.554, 8.072, -4.979], [7.768, 2.691, 4.979]], "the_16_nearest_atoms_from_the_guest_by_charge_Å": {"+2": [["N", -1.61, -0.93, -0.55], ["N", 0.0, 1.86, -0.55], ["N", 1.61, -0.93, -0.55], ["N", 0.0, 0.0, 1.95], ["N", 0.0, 0.0, -2.96], ["Al", -1.59, -0.91, -2.5], ["Al", 1.59, -0.92, -2.5], ["Al", 0.0, 1.83, -2.51], ["Al", -3.17, 0.02, 0.07], ["Al", -1.6, 2.74, 0.07], ["Al", -1.57, -2.76, 0.07], ["Al", 1.6, 2.74, 0.07], ["Al", -1.6, -0.92, 2.59], ["Al", 1.58, -2.76, 0.07], ["Al", 0.0, 1.85, 2.59], ["Al", 3.18, 0.02, 0.07]], "+1": [["N", 1.69, -0.91, -0.45], ["N", -1.72, -0.89, -0.46], ["N", -0.03, 1.98, -0.47], ["N", -0.01, 0.04, 2.09], ["N", -0.02, 0.05, -2.81], ["Al", 1.59, -0.87, -2.38], ["Al", -1.63, -0.87, -2.37], ["Al", -0.02, 1.91, -2.37], ["Al", 1.57, -2.7, 0.19], ["Al", -1.6, -2.68, 0.18], ["Al", 3.18, 0.07, 0.19], ["Al", 1.56, 2.79, 0.18], ["Al", -3.21, 0.07, 0.19], ["Al", 1.55, -0.86, 2.69], ["Al", -1.6, 2.79, 0.18], ["Al", -1.59, -0.86, 2.68]], "0": [["N", -0.01, 2.03, -0.33], ["N", -1.76, -1.01, -0.33], ["N", 1.76, -1.02, -0.33], ["N", 0.0, 0.0, 2.22], ["N", 0.0, 0.0, -2.68], ["Al", -1.61, -0.93, -2.21], ["Al", -0.01, 1.86, -2.21], ["Al", 1.61, -0.93, -2.21], ["Al", 1.58, 2.75, 0.32], ["Al", -1.59, -2.74, 0.33], ["Al", 3.17, -0.01, 0.33], ["Al", 1.59, -2.75, 0.33], ["Al", -1.59, 2.76, 0.33], ["Al", -3.18, 0.0, 0.33], ["Al", 1.55, -0.89, 2.79], ["Al", -0.01, 1.79, 2.79]], "-1": [["N", 1.63, -1.19, -0.49], ["N", -0.24, 2.04, -0.47], ["N", -1.85, -1.04, -0.4], ["N", -0.17, -0.08, 2.19], ["N", -0.15, -0.07, -2.79], ["Al", 2.9, -0.03, 0.22], ["Al", -0.16, 1.79, -2.3], ["Al", 1.41, 2.56, 0.22], ["Al", 1.47, -1.01, -2.33], ["Al", -1.74, -0.98, -2.27], ["Al", 1.4, -0.96, 2.7], ["Al", -0.15, 1.72, 2.69], ["Al", 1.44, -2.85, 0.23], ["Al", -1.77, 2.71, 0.23], ["Al", -1.73, -2.78, 0.22], ["Al", -3.29, -0.07, 0.22]]}}}, "notes": {"on all the methods": ["Charges from +2 to −4 were calculated, in a supercell of 64 atoms whose images lie 9.6 Å apart. There, at one mean-value k-point, away from Γ, VASP relaxed 70 defect structures with PBEsol, and then, with r²SCAN, the best at each charge that the defect held. A relaxation stops, often at its first step in the second functional, once it is predicted to gain under 4 meV more in the first or 8 meV in the second (16 after its first step), and that gain is counted. One that runs out of steps may have up to 50 meV left. The size correction (after Kumagai and Oba) uses a static permittivity of 7.8 to 9.2 by axis. Of the structures in PBEsol, 28 began from random distortions, at charges of +2, +1, 0, −1 and −2. Where PBEsol left other forms near the best there, the lowest few were relaxed in r²SCAN too. Last, seven in PBEsol began from the best structure of a nearby charge. That stage found no clearly lower state that is counted.", "Only the nearest neighbours are listed, so longer bonds may be left out.", "Every value leaves out spin–orbit coupling, which in r²SCAN hardly changes the host's gap. It is strong in the 5d shell of Ta, so any level or spin that involves that shell is less sure.", "The host was relaxed with its symmetry kept. On a coarser k-mesh that both codes took, VASP's gap with the supercell's PAW files differs from our DFT code's in HSE06 by −0.013 eV (−0.2%), and in DD-RSH-CAM by −0.056 eV (−0.9%). The conduction-band bottom is set by our DFT code's gap, so depths below it from VASP's cells would change by as much against VASP's own.", "DD-RSH-CAM's share of exact exchange comes from the electronic permittivity in r²SCAN, and wasn't made self-consistent. Fitted to the screening in the random-phase approximation on r²SCAN's bands, its inverse range is 1.43 Å⁻¹.", "The search can still miss a lower structure. In 91 settled defects of a random sample, twelve further random starting structures at each charge that they held lowered the least energy at some Fermi level by over 0.1 eV in 11, in r²SCAN's first supercell. The median of those falls was 0.4 eV (17% of the gap), and the largest 1.9 eV. Counting unstable charges too, 27 of 424 states fell by over 0.1 eV. This record's values include no such further random structures.", "To scale any error here, 0.1 eV is 1.8% of this crystal's gap in HSE06. The tests and other runs of ours that the methods' notes cite mostly used earlier builds of the programs."], "on r²SCAN": ["Aligned by the mean electrostatic potential, HSE06's valence-band top lies 0.65 eV below r²SCAN's, and its conduction-band bottom 0.04 eV above r²SCAN's, whose gap is 4.91 eV with the supercell's settings. Unless it is said below, a deep level stays put while those edges move, so its depth changes by that edge's shift.", "With r²SCAN, VASP also relaxed the states that are stable or nearly so in a larger supercell, of 156 atoms whose images lie 12.3 Å apart, and corrected them likewise. That changed their energies by −0.08 eV at +2, −0.03 eV at +1, −0.01 eV at 0, 0.00 eV at −1 and +0.10 eV at −2. The results include those changes, while the structures and the relaxation that follows a capture are the first cell's. Any other charge takes the change of the nearest one that was repeated. Counting from the valence-band top, the first cell alone gave (+2/+1) at 3.39 eV; (+1/0) at 4.10 eV; (0/−1) at 5.25 eV.", "At a charge of +2, it has 4 N at 1.94 Å, where Al had 4 N at 1.89 Å. At a charge of +1, with one unpaired electron and 88% of the atoms' spin on one Ta, it has 4 N at 1.97 to 2.09 Å, where Al had 4 N at 1.89 Å. At a charge of 0, with two unpaired electrons and 89% of the atoms' spin on one Ta, it has 4 N at 2.06 to 2.22 Å, where Al had 4 N at 1.89 Å, and lies 0.3 Å off the site. At a charge of −1, with three unpaired electrons and 78% of the atoms' spin on one Ta, it has 4 N at 2.08 to 2.20 Å, where Al had 4 N at 1.89 Å, and lies 0.3 Å off the site.", "At a charge of +1 the defect can capture a hole from the valence-band top, which frees 3.44 eV. The atoms then move, by 1.8 amu^½ Å in mass-weighted distance, and give 0.83 eV to phonons, so the emission peaks at 2.62 eV. Of that relaxation, 0.22 eV is the correction for the cell's size, mostly for the ions' polarisation beyond it. The motion and its forces are only those within the cell. By the forces that set off that motion, the phonons' mean energy is 86 meV, and so the Huang–Rhys factor is 9.6. That makes the band 0.63 eV wide at half its height in the cold, and 0.65 eV at 300 K. The two states' parabolas cross 2.1 eV up, which is the classical barrier to capture without light. Any error in HSE06's gap passes into these energies. Stiff modes rule the phonons' mean energy, so the Huang–Rhys factor is a lower bound. This isn't the light of a transition within Ta's own d or f shells, which wasn't calculated. In our tests of an earlier version of this method in GaN, emission peaks were 0.15 to 0.9 eV too low, or 4 to 26% of its gap.", "Where Ta has a partly filled d or f shell, its levels are less sure, since r²SCAN misplaces such a shell.", "With the Fermi level at the valence-band top, the formation energy is 27.84 eV at a charge of −4. By these runs that charge is never stable, and in a larger cell the defect may not keep it.", "N₂ is taken as no richer than at 1000 K and 1 bar, and all else is at 0 K. With the Fermi level less than 1.76 eV above the valence-band top its energy is below zero, so it would form until it had pushed the Fermi level back.", "The size correction reaches 2.3 eV in the first supercell, so the energy at a charge of −3 is less sure. HSE06 often makes so wide a gap too narrow, by a few tenths of an eV or, in the widest, by over 2 eV, so levels may lie further from one edge or both than is given, and one just inside the true gap may be missed. The edges' error also passes into the formation energies of charged states, and of those with a shallow or localised carrier.", "The chemical potentials rest on energies at 0 K in r²SCAN, by our DFT code, of the elements, the host and any competing phases, each relaxed within its symmetry and searched for lower magnetic states in small cells. Those phases were picked from lists of known and predicted crystals by earlier calculations and learned potentials' estimates, so one may have been missed. Unmeasured cells that seem to be only the host with a little of the guest weren't counted.", "The formation energy depends only on the difference between the two chemical potentials, and other pairs may give the same."], "on HSE06": ["Our DFT code then relaxed the perfect cell and nine of the defect's structures in HSE06, on the same lattice. The perfect cell's atoms hardly moved. The valence-band top and the gap of 5.60 eV are HSE06's by our DFT code for the crystal's own cell, whose atoms were relaxed likewise, but on a k-mesh and with its symmetry kept. That hardly changed the gap.", "At each structure's end our DFT code searched for a lower electronic state, with the net spin free. The atoms were held in that search, so it can miss a state that is lower only once they have moved. For the states that count it found none more than 0.03 eV lower.", "With r²SCAN, VASP also relaxed the states that are stable or nearly so in a larger supercell, of 156 atoms whose images lie 12.3 Å apart, and corrected them likewise. That changed their energies by −0.08 eV at +2, −0.03 eV at +1, −0.01 eV at 0, 0.00 eV at −1 and +0.10 eV at −2. HSE06 wasn't run in that cell, and its energies at those charges are given the same changes. Any other charge takes the change of the nearest one that was repeated.", "As the Fermi level rises through the gap, the defect's charge goes from +2 to +1, then 0, then −1. (+2/+1) lies 3.34 eV above the valence-band top and 2.26 eV below the conduction-band bottom. (+1/0) lies 4.03 eV above the valence-band top and 1.57 eV below the conduction-band bottom. (0/−1) lies 5.23 eV above the valence-band top and 0.37 eV below the conduction-band bottom.", "Counting from the valence-band top, the study from r²SCAN's energies, in the same gap, has (+2/+1) at 3.44 eV; (+1/0) at 4.12 eV; (0/−1) at 5.27 eV.", "At a charge of +2, it has 4 N at 1.93 Å, where Al had 4 N at 1.89 Å. At a charge of +1, with one unpaired electron and 66% of the atoms' spin on one Ta, it has 4 N at 1.96 to 2.08 Å, where Al had 4 N at 1.89 Å. At a charge of 0, with two unpaired electrons and 64% of the atoms' spin on one Ta, it has 4 N at 2.04 to 2.22 Å, where Al had 4 N at 1.89 Å, and lies 0.3 Å off the site. At a charge of −1, with three unpaired electrons and 54% of the atoms' spin on one Ta, it has 4 N at 2.06 to 2.20 Å, where Al had 4 N at 1.89 Å, and lies 0.3 Å off the site.", "The defect's own relaxation in HSE06 gained 0.00 eV at +2, 0.02 eV at +1, 0.02 eV at 0, 0.01 eV at −1, 0.01 eV at −2, 0.02 eV at −3 and 0.03 eV at −4.", "At a charge of +1 the defect can capture a hole from the valence-band top, which frees 3.34 eV. The atoms then move, by 1.9 amu^½ Å in mass-weighted distance, and give 0.81 eV to phonons, so the emission peaks at 2.52 eV. Of that relaxation, 0.23 eV is the correction for the cell's size, mostly for the ions' polarisation beyond it. The motion and its forces are only those within the cell. By the forces that set off that motion, the phonons' mean energy is 86 meV, and so the Huang–Rhys factor is 9.5. That makes the band 0.62 eV wide at half its height in the cold, and 0.64 eV at 300 K. The two states' parabolas cross 2.0 eV up, which is the classical barrier to capture without light. Any error in HSE06's gap passes into these energies. Stiff modes rule the phonons' mean energy, so the Huang–Rhys factor is a lower bound. This isn't the light of a transition within Ta's own d or f shells, which wasn't calculated. This hybrid's light, as it's calculated here, wasn't checked against measurement.", "Where Ta has a partly filled d or f shell, its levels are less sure, since its starting structures and spins come from semilocal functionals, and a hybrid too can misplace such a shell.", "HSE06 often makes so wide a gap too narrow, by a few tenths of an eV or, in the widest, by over 2 eV, so levels may lie further from one edge or both than is given, and one just inside the true gap may be missed."], "on DD-RSH-CAM": ["Our DFT code then relaxed the perfect cell and eleven of the defect's structures in DD-RSH-CAM, on the same lattice. The perfect cell's atoms hardly moved. The valence-band top and the gap of 6.40 eV are DD-RSH-CAM's by our DFT code for the crystal's own cell, whose atoms were relaxed likewise, but on a k-mesh and with its symmetry kept. That hardly changed the gap. DD-RSH-CAM's share of exact exchange falls from 100% at short range to 24% at long range, which is the inverse of the crystal's electronic permittivity, and is half way between at 0.3 Å.", "At each structure's end our DFT code searched for a lower electronic state, with the net spin free. The atoms were held in that search, so it can miss a state that is lower only once they have moved. For the states that count it found none more than 0.03 eV lower.", "With r²SCAN, VASP also relaxed the states that are stable or nearly so in a larger supercell, of 156 atoms whose images lie 12.3 Å apart, and corrected them likewise. That changed their energies by −0.08 eV at +2, −0.03 eV at +1, −0.01 eV at 0, 0.00 eV at −1 and +0.10 eV at −2. DD-RSH-CAM wasn't run in that cell, and its energies at those charges are given the same changes. Any other charge takes the change of the nearest one that was repeated.", "As the Fermi level rises through the gap, the defect's charge goes from +2 to +1, then 0, then −1. (+2/+1) lies 3.89 eV above the valence-band top and 2.51 eV below the conduction-band bottom. (+1/0) lies 4.59 eV above the valence-band top and 1.80 eV below the conduction-band bottom. (0/−1) lies 5.84 eV above the valence-band top and 0.55 eV below the conduction-band bottom.", "Counting from the valence-band top, the study from r²SCAN's energies, in HSE06's gap of 5.6 eV, has (+2/+1) at 3.44 eV; (+1/0) at 4.12 eV; (0/−1) at 5.27 eV. That puts (+2/+1) 2.16 eV, (+1/0) 1.48 eV and (0/−1) 0.33 eV below HSE06's conduction-band bottom.", "At a charge of +2, it has 4 N at 1.93 Å, where Al had 4 N at 1.89 Å. At a charge of +1, with one unpaired electron and 68% of the atoms' spin on one Ta, it has 4 N at 1.96 to 2.08 Å, where Al had 4 N at 1.89 Å. At a charge of 0, with two unpaired electrons and 66% of the atoms' spin on one Ta, it has 4 N at 2.04 to 2.22 Å, where Al had 4 N at 1.89 Å, and lies 0.3 Å off the site. At a charge of −1, with three unpaired electrons and 56% of the atoms' spin on one Ta, it has 4 N at 2.07 to 2.20 Å, where Al had 4 N at 1.89 Å, and lies 0.3 Å off the site.", "The defect's own relaxation in DD-RSH-CAM gained 0.01 eV at +2, 0.02 eV at +1, 0.02 eV at 0, 0.01 eV at −1, 0.02 eV at −2, 0.02 eV at −3 and 0.03 eV at −4.", "At a charge of +1 the defect can capture a hole from the valence-band top, which frees 3.89 eV. The atoms then move, by 1.9 amu^½ Å in mass-weighted distance, and give 0.86 eV to phonons, so the emission peaks at 3.03 eV. Of that relaxation, 0.24 eV is the correction for the cell's size, mostly for the ions' polarisation beyond it. The motion and its forces are only those within the cell. By the forces that set off that motion, the phonons' mean energy is 87 meV, and so the Huang–Rhys factor is 9.8. That makes the band 0.64 eV wide at half its height in the cold, and 0.67 eV at 300 K. The two states' parabolas cross 2.7 eV up, which is the classical barrier to capture without light. Any error in DD-RSH-CAM's gap passes into these energies. Stiff modes rule the phonons' mean energy, so the Huang–Rhys factor is a lower bound. This isn't the light of a transition within Ta's own d or f shells, which wasn't calculated. This hybrid's light, as it's calculated here, wasn't checked against measurement.", "Where Ta has a partly filled d or f shell, its levels are less sure, since its starting structures and spins come from semilocal functionals, and a hybrid too can misplace such a shell."]}, "run_times": ["HSE06 single point, with a search for lower states, in our DFT code (64 atoms): 76 s on 8 vCPUs (AMD EPYC).", "HSE06 relaxation, with a search for lower states, in our DFT code (64 atoms): 37 s on 8 vCPUs (AMD EPYC).", "HSE06 band edges of the host in our DFT code, 2 runs (4 atoms): 5 to 7 s each on 16 vCPUs (AMD EPYC, Intel Xeon).", "HSE06 relaxation of the host's own cell in our DFT code (4 atoms): 16 s on 8 vCPUs (Intel Xeon).", "HSE06 relaxation, with a search for lower states, in our DFT code, 9 runs (64 atoms): 14 to 23 s each on one H200.", "DD-RSH-CAM single point, with a search for lower states, in our DFT code (64 atoms): 127 s on 8 vCPUs (AMD EPYC).", "DD-RSH-CAM relaxation, with a search for lower states, in our DFT code, 2 runs (64 atoms): 60 to 1,105 s each on 8 vCPUs (AMD EPYC).", "DD-RSH-CAM band edges of the host in our DFT code (4 atoms): 6 s on 16 vCPUs (AMD EPYC).", "DD-RSH-CAM relaxation of the host's own cell in our DFT code (4 atoms): 20 s on 8 vCPUs (Intel Xeon).", "DD-RSH-CAM relaxation, with a search for lower states, in our DFT code, 10 runs (64 atoms): 21 to 44 s each on one H200.", "HSE06 single point, with a search for lower states, in our DFT code (64 atoms): 8 s on one H200.", "DD-RSH-CAM single point, with a search for lower states, in our DFT code (64 atoms): 11 s on one H200.", "HSE06 single point of a reference in our DFT code, 2 runs (1 atoms): 12 to 34 s each on 8 vCPUs (AMD EPYC).", "r²SCAN single point, with a search for lower states, in our DFT code, 5 runs (64 atoms): 25 to 116 s each on 8 vCPUs (AMD EPYC, Intel Xeon).", "r²SCAN single point of a reference in our DFT code, 2 runs (1 atoms): 3 to 5 s each on 8 vCPUs (AMD EPYC).", "G₀W₀ of the host in our DFT code (4 atoms): 4 s on 16 vCPUs (AMD EPYC).", "G₀W₀ of a doped supercell in our DFT code (64 atoms): 20 s on 16 vCPUs (AMD EPYC)."]}